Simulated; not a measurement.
{"formula": "Ti2RuPt", "space_group": "P4/mmm", "property": "relaxed structure and formation energy", "method": {"name": "r²SCAN", "program": "dft", "known_error": "On alloys and other crystals with few anions or none in our tests, it missed measured formation enthalpies by 0.05 eV per atom and volumes by 1.5% on average. Its competing phases and elements may have used any of our builds. Put on one zero, their energies agreed within 0.13 meV per atom in nine of ten, but about one magnetic run in fifty ended in another state."}, "notes": ["The values with spin–orbit coupling rest on a further run, with no atom moved. All the others leave it out.", "The hull is built from a list of measured and predicted phases of these elements, in the same method. Most of those were relaxed by a learned potential and then loosely by DFT, which in a few left the potential's cell as it was.", "In our tests the cohesive energies of 22 transition metals missed by 0.4 eV per atom on average, and a compound carries its elements' errors in proportion.", "The states at the Fermi level are averaged over about 0.1 eV.", "The formation energy is relative to ω-Ti (lower in r²SCAN than its usual form), hcp Ru and fcc Pt."], "structure": {"cell": {"a": 3.178, "c": 5.953}, "sites": [["Ti", "2g", 0, 0, 0.2443], ["Ru", "1c", 0.5, 0.5, 0], ["Pt", "1d", 0.5, 0.5, 0.5]], "relaxed_in": "r²SCAN", "before_relaxation": {"source": "a calculated one from the Alexandria database", "space_group": "P4/mmm", "cell": {"a": 3.074, "c": 6.474}, "sites": [["Ti", "2g", 0, 0, 0.237], ["Ru", "1c", 0.5, 0.5, 0], ["Pt", "1d", 0.5, 0.5, 0.5]]}}, "values": {"formation_energy_eV_per_atom": -0.819, "energy_above_hull_meV_per_atom": 103, "cohesive_energy_eV_per_atom": 6.16, "band_gap_eV": 0.0, "states_at_fermi_level_per_eV_per_atom": 1.02, "unenhanced_sommerfeld_coefficient_mJ_per_K2_per_mol_of_atoms": 2.41, "density_g_per_cm3": 10.82, "volume_Å3_per_atom": 15.03, "magnetic_order": "none", "formation_energy_with_spin_orbit_eV_per_atom": -0.816, "band_gap_with_spin_orbit_eV": 0.0, "states_at_fermi_level_with_spin_orbit_per_eV_per_atom": 1.03, "dimensions_of_bonding": 3, "is_polar": false, "nearest_neighbours_Å": {"Ti–Ru": 2.68, "Ti–Pt": 2.71}, "neighbours": {"Ti": "4 Ru at 2.68 Å, 4 Pt at 2.71 Å and 6 Ti (1 at 2.91, 1 at 3.04 and 4 at 3.18 Å)", "Ru": "8 Ti at 2.68 Å, 2 Pt at 2.98 Å and 4 Ru at 3.18 Å", "Pt": "8 Ti at 2.71 Å, 2 Ru at 2.98 Å and 4 Pt at 3.18 Å"}, "lowest_mixture_of_other_formulas": [{"formula": "TiRu", "space_group": "Pm-3m", "share_of_atoms": 0.5, "formation_energy_eV_per_atom": -0.839, "structure_is_from": "the Materials Project"}, {"formula": "TiPt", "space_group": "P2_1/m", "share_of_atoms": 0.5, "formation_energy_eV_per_atom": -1.005, "structure_is_by_analogy": true}], "energy_above_that_mixture_meV_per_atom": 103}, "notes_on_the_results": {"notes": ["DFT reaches this structure both by itself and after a learned potential has taken the relaxation's first steps. No distortion of lower symmetry was looked for, except any that an order of spins or orbitals brings, so the crystal may be unstable against one.", "Another structure of this formula, one built by analogy with a form of Ti₂TcPt, in space group Fm-3m, lies 59 meV per atom above the crystal.", "No lower state came from starting with parallel or opposed spins."]}, "run_times": {"relaxation_and_ground_state": ["The learned potential PET-MAD, first guess at the structure, which DFT may not use (4 atoms): 14 s on 4 vCPUs (AMD EPYC).", "r²SCAN single point, 17 runs: from 7 s (4 atoms, 512 k-points, light settings) to 26 s (4 atoms, 512 k-points, spin-polarised, light settings) on 4 vCPUs (Intel Xeon), summing to 4.1 min.", "r²SCAN relaxation, 3 runs (4 atoms): from 8 s (216 k-points, 2 steps) to 16 s (216 k-points, 11 steps) on 4 vCPUs (Intel Xeon), summing to 40 s.", "r²SCAN relaxation (4 atoms, 3,584 k-points, 9 steps): 8 s on 16 vCPUs (AMD EPYC).", "r²SCAN single point with band energies (4 atoms, 720 k-points, bands at 325 k-points): 26 s on 4 vCPUs (Intel Xeon).", "r²SCAN single point with density of states (4 atoms, 2,250 k-points): 37 s on 4 vCPUs (Intel Xeon).", "r²SCAN+SOC single point with density of states (4 atoms, 2,250 k-points): 7 s on 16 vCPUs (AMD EPYC).", "Together these used 28 vCPU-minutes."]}}